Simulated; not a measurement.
{"formula": "Ta2RuPt", "space_group": "I4/mmm", "property": "plasma frequency and Fermi velocity", "method": {"name": "r²SCAN", "program": "The DFT code and BoltzTraP2 26.3.1", "known_error": "In our tests on 28 metals, its plasma frequencies missed the measured ones by 13% in the median and were mostly too high, most of all in the magnets Fe and FeSn, at 1.7 and 2.6 times the measured."}, "notes": ["BoltzTraP2 interpolated the bands from 301 irreducible k-points. The sums over the Fermi surface are at 300 K, without spin–orbit coupling. The plasma frequency is Drude's, unscreened. All electrons are taken to have one mean free path λ, which isn't calculated. Correlations that make electrons heavier are left out."], "values": {"plasma_frequency_eV": 6.35, "rms_fermi_velocity_1e5_m_per_s": 6.3, "resistivity_times_mean_free_path_1e-16_ohm_m2": 8.14, "lowest_plasma_frequency_eV": 4.95, "highest_plasma_frequency_eV": 6.95, "resistivity_times_mean_free_path_along_best_axis_1e-16_ohm_m2": 6.83, "resistivity_times_mean_free_path_along_worst_axis_1e-16_ohm_m2": 13.2}, "structure": {"cell": {"a": 4.066, "c": 7.705}, "sites": [["Ta", "4d", 0, 0.5, 0.25], ["Ru", "2a", 0, 0, 0], ["Pt", "2b", 0, 0, 0.5]], "relaxed_in": "r²SCAN", "starting_structure": "a calculated one from the Alexandria database"}, "ground_state": {"method": "r²SCAN", "program": "dft", "energy_above_hull_meV_per_atom": 41, "magnetic_order": "none"}, "notes_on_the_results": {"notes": ["The plasma frequency is 6.95 eV in the ab plane and 4.95 along c, with a root mean square of 6.35. On their own k-mesh, these sums have 0.62 states per eV and atom at the Fermi level.", "The resistivity times λ is 6.83 × 10⁻¹⁶ Ω m² in the ab plane and 13.2 along c, with a harmonic mean of 8.14."]}, "run_times": {"this_property": ["r²SCAN single point with band energies, 3 runs (4 atoms, 800 k-points): from 8 s (bands at 114 k-points) to 15 s (bands at 320 k-points) on 4 vCPUs (AMD EPYC), summing to 34 s.", "BoltzTraP2, band interpolation and Boltzmann transport, 2 runs (4 atoms, 5 bands): 12 s (114 irreducible k-points) and 12 s (301 irreducible k-points) on 4 vCPUs (AMD EPYC).", "Together these used 3.9 vCPU-minutes."]}}